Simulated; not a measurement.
{"formula": "Hf3As", "space_group": "C2/c", "property": "electric field gradients and quadrupole couplings", "method": {"name": "r²SCAN", "program": "dft", "known_error": "In our tests on 74 crystals, 83 quadrupole couplings of various elements lay typically 10% from the measured ones, and within 25% four times in five, though small ones can be far off."}, "notes": ["The gradients are for atoms at rest. Vzz is the tensor's principal value of largest size. A coupling is the size of eQVzz/h, for the isotope's tabulated quadrupole moment Q (Stone, IAEA, INDC(NDS)-0833, 2021). A site's number counts its element's sites in the structure's order.", "Spin–orbit coupling is left out, which can move the gradients at and beside Hf. In our tests it moved some heavy elements' by next to nothing, and Bi's in Bi₂Se₃ by over half."], "caution": "Some of these results are doubtful; see the notes after them.", "structure": {"cell": {"a": 15.416, "b": 5.39, "c": 15.35, "beta": 90.32}, "sites": [["Hf", "8f", 0.0494, 0.2471, 0.0167], ["Hf", "8f", 0.058, 0.4815, 0.8333], ["Hf", "8f", 0.0831, 0.0397, 0.6919], ["Hf", "8f", 0.1551, 0.2766, 0.5106], ["Hf", "8f", 0.2336, 0.2346, 0.3015], ["Hf", "8f", 0.2392, 0.2898, 0.9052], ["As", "8f", 0.0839, 0.0211, 0.3718], ["As", "8f", 0.1222, 0.4558, 0.1676]], "relaxed_in": "r²SCAN", "starting_structure": "a measured one from the Crystallography Open Database"}, "values": {"sites": {"Hf1": {"Vzz_1e21_V_per_m2": -14.1, "asymmetry": 0.83, "isotope": "177Hf", "quadrupole_coupling_size_MHz": 1146, "highest_NQR_line_MHz": 227}, "Hf2": {"Vzz_1e21_V_per_m2": -21.4, "asymmetry": 0.41, "isotope": "177Hf", "quadrupole_coupling_size_MHz": 1744, "highest_NQR_line_MHz": 367}, "Hf3": {"Vzz_1e21_V_per_m2": -19.7, "asymmetry": 0.45, "isotope": "177Hf", "quadrupole_coupling_size_MHz": 1605, "highest_NQR_line_MHz": 337}, "Hf4": {"Vzz_1e21_V_per_m2": -17.8, "asymmetry": 0.78, "isotope": "177Hf", "quadrupole_coupling_size_MHz": 1454, "highest_NQR_line_MHz": 291}, "Hf5": {"Vzz_1e21_V_per_m2": -16.2, "asymmetry": 0.19, "isotope": "177Hf", "quadrupole_coupling_size_MHz": 1323, "highest_NQR_line_MHz": 282}, "Hf6": {"Vzz_1e21_V_per_m2": -13.2, "asymmetry": 0.81, "isotope": "177Hf", "quadrupole_coupling_size_MHz": 1073, "highest_NQR_line_MHz": 214}, "As1": {"Vzz_1e21_V_per_m2": 4.65, "asymmetry": 0.18, "Vzz_axis": "at 83° to its shortest bond (to Hf)", "isotope": "75As", "quadrupole_coupling_size_MHz": 35.0, "highest_NQR_line_MHz": 17.6}, "As2": {"Vzz_1e21_V_per_m2": 3.3, "asymmetry": 0.13, "Vzz_axis": "towards a neighbouring Hf", "isotope": "75As", "quadrupole_coupling_size_MHz": 24.8, "highest_NQR_line_MHz": 12.5}}}, "ground_state": {"method": "r²SCAN", "program": "dft", "energy_above_hull_meV_per_atom": 0, "magnetic_order": "none"}, "notes_on_the_results": {"notes": ["By Löwdin's projections, As1's p orbital along the axis of Vzz holds 1.24 electrons, and the two across it 1.27 each on average; As2's p orbital along the axis of Vzz holds 1.24 electrons, and the two across it 1.27 each on average. These counts move charge from anions to cations, so they compare only between sites with like neighbours, and to about 0.03 electron. In our tests an imbalance of under 0.2 electron followed the gradient poorly.", "At Hf1, Hf2, Hf3, Hf4, Hf5 and Hf6, a coarser mesh of k-points may change the gradient by up to a quarter, or by 0.04 × 10²¹ V/m² where it is small.", "Where the asymmetry is near 1, Vzz's sign and axis say little."]}, "run_times": {"this_property": ["r²SCAN single point with electric field gradients, 2 runs (32 atoms): 67 s (160 k-points) and 72 s (80 k-points) on 16 vCPUs (AMD EPYC).", "r²SCAN single point (32 atoms, 160 k-points): 3.2 min on 16 vCPUs (AMD EPYC).", "Together these used 89 vCPU-minutes."]}}